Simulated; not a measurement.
{"formula": "KZn(CO3)F", "space_group": "P-6c2", "property": "Seebeck coefficient against doping and temperature", "of": {"carriers": "electrons"}, "method": {"name": "Boltzmann equation at a constant relaxation time, on r²SCAN's bands with spin–orbit coupling", "program": "The DFT code and BoltzTraP2 26.3.1", "known_error": "In our only tests with gaps over 1 eV in r²SCAN, on three oxides and TiCoSb, whose gaps reach 2.2 eV, it fell short of all 14 measured coefficients, typically by a third. Our checks add no k-points between the lines that a note describes, so a value can occasionally be off by several times what they show, above all where many bands cross near an edge, as in a supercell."}, "notes": ["Each mass is that of one parabolic band with as many electrons and the same conductivity or Seebeck coefficient.", "The values without an axis are for grains of all orientations side by side.", "While one sign of carrier conducts, the coefficient depends on how the relaxation time changes with energy, and not on its length. The second set of values has scattering in proportion to the density of states, which in doped crystals missed measurements by more, nearly always falling short, and sometimes had the wrong sign.", "The highest power factor is sought among the dopings of 10¹⁷ to 10²¹ per cm³ that give the coefficient the carriers' own sign, and leave the Fermi level within 0.5 eV of the gap.", "Doping only moves the Fermi level in the static crystal's bands, which is crude at 10²¹ per cm³. Phonon drag and polarons are left out, and whether the crystal can be so doped or so heated isn't calculated.", "The remaining notes are on the crystal's structure and ground state.", "The gap in r²SCAN is typically 20 to 30% too narrow, by our tests."], "caution": "Some of these results are doubtful; see the notes after them.", "structure": {"cell": {"a": 5.003, "c": 8.368}, "sites": [["K", "2a", 0, 0, 0], ["Zn", "2d", "1/3", "2/3", 0.25], ["C", "2f", "2/3", "1/3", 0.25], ["O", "6k", 0.3971, 0.0918, 0.25], ["F", "2c", "1/3", "2/3", 0]], "relaxed_in": "r²SCAN", "starting_structure": "a measured one from the Crystallography Open Database"}, "values": {"net_doping_per_cm3": [1e+18, 1e+19, 1e+20, 1e+21], "seebeck_coefficient_microvolt_per_K": {"300 K": [-426, -233, -80, null], "600 K": [-516, -320, -140, null], "900 K": [-569, -372, -184, null]}, "seebeck_coefficient_with_scattering_by_density_of_states_microvolt_per_K": {"300 K": [-381, -192, -54, null], "600 K": [-470, -274, -104, null], "900 K": [-521, -324, -142, null]}, "seebeck_coefficient_by_axis_microvolt_per_K": {"a": {"300 K": [-425, -233, -79, null], "600 K": [-515, -319, -140, null], "900 K": [-568, -371, -184, null]}, "c": {"300 K": [-426, -234, -80, null], "600 K": [-517, -321, -142, null], "900 K": [-571, -373, -186, null]}}, "conductivity_over_relaxation_time_1e18_per_ohm_m_s": {"300 K": [0.047, 0.47, 4.6, null], "600 K": [0.046, 0.46, 4.5, null], "900 K": [0.045, 0.45, 4.4, null]}, "conductivity_over_relaxation_time_by_axis_1e18_per_ohm_m_s": {"a": {"300 K": [0.049, 0.48, 4.7, null], "600 K": [0.048, 0.47, 4.6, null], "900 K": [0.046, 0.46, 4.5, null]}, "c": {"300 K": [0.044, 0.44, 4.3, null], "600 K": [0.043, 0.43, 4.3, null], "900 K": [0.043, 0.43, 4.2, null]}}, "fermi_level_above_the_conduction_band_bottom_eV": {"300 K": [-0.06, 0.0, 0.13, null], "600 K": [-0.18, -0.06, 0.11, null], "900 K": [-0.32, -0.14, 0.08, null]}, "conductivity_mass_in_electron_masses": {"300 K": [0.6, 0.6, 0.61, null], "600 K": [0.61, 0.61, 0.62, null], "900 K": [0.62, 0.62, 0.63, null]}, "seebeck_mass_in_electron_masses": {"300 K": [0.59, 0.59, 0.6, null], "600 K": [0.59, 0.59, 0.6, null], "900 K": [0.6, 0.6, 0.6, null]}, "highest_power_factor_over_relaxation_time_1e10_W_per_m_K2_s": {"300 K": 3.2, "600 K": 8.9, "900 K": 16}, "doping_at_that_power_factor_per_cm3": {"300 K": 4e+19, "600 K": 1e+20, "900 K": 2e+20}, "seebeck_coefficient_at_that_power_factor_microvolt_per_K": {"300 K": -132, "600 K": -133, "900 K": -133}, "gap_of_these_bands_eV": 4.85}, "ground_state": {"method": "r²SCAN", "program": "dft", "energy_above_hull_meV_per_atom": 0, "magnetic_order": "none"}, "notes_on_the_results": {"notes": ["The bands have a gap of 4.85 eV, against a gap of 4.85 eV without spin–orbit coupling.", "Within 0.3 eV of their bottom, the conduction bands have minima at Γ (one valley).", "The sums count the calculated bands' states within 1.2 eV of the band edges, with BoltzTraP2's limit on the Fermi function's argument (fd._FD_XMAX) set to 60. For the second set, our script finds the mean squared velocity at each energy in bins of 0.005 meV, on up to eight randomly shifted k-meshes.", "BoltzTraP2 interpolated the bands from 198 k-points that symmetry leaves distinct, and misses further points near the edges by about 1 meV. The crystal's lattice planes lie up to 8.4 Å apart, so each k-point near a band edge was put on a line of 20 across the zone, at right angles to those planes. As a check, the sums were repeated with lines of half as many, and with a Fourier series that is smoother from one line to the next, each time with other random shifts. That changes the given tables of Seebeck coefficients and conductivities by 5% or less, with a coefficient's size taken as at least 86 μV/K and at most 500.", "A null Seebeck coefficient at one doping is where the Fermi level would lie over 0.5 eV beyond the gap, which wasn't calculated."]}, "run_times": {"this_property": ["r²SCAN+SOC single point with band energies, 2 runs (14 atoms, 75 k-points): 26 s (bands at 30 k-points) and 27 s (bands at 62 k-points) on 16 vCPUs (Intel Xeon).", "r²SCAN+SOC single point with band energies (14 atoms, 75 k-points, bands at 144 k-points): 2.3 min on 4 vCPUs (Intel Xeon).", "BoltzTraP2, band interpolation and Boltzmann transport, 3 runs (14 atoms, 16 bands): from 35 s to 40 s (both of those: 198 irreducible k-points) on 4 vCPUs (AMD EPYC), summing to 1.9 min.", "BoltzTraP2, band interpolation and search for valleys (14 atoms, 16 bands, 60 irreducible k-points): 2 s on 4 vCPUs (AMD EPYC).", "Together these used 31 vCPU-minutes."]}}